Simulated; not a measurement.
{"formula": "AgNiFeF6", "space_group": "P-31c", "property": "effective masses", "method": {"name": "r²SCAN+U without spin–orbit coupling or phonons, as the bare bands' conductivity masses, averaged over each edge's carriers at 300 K", "program": "The DFT code and BoltzTraP2 26.3.1"}, "notes": ["A carrier's mass is the harmonic mean over directions.", "The distance to the next band is the least at one k-point, among the states within 0.1 eV of the edge.", "The moments are held in their order, which a real crystal may have lost at 300 K. Another order, even of nearly the same energy, can halve or double a heavy mass.", "Values are capped at 50 mₑ. A heavier mass is only rough, and the interpolation's noise can make it far too light.", "These masses can depend strongly on the U, and with the same U two codes differed by a quarter in one of our tests. Real carriers in such a crystal may hop as small polarons, which are left out.", "Coordinates of k are in the reciprocal axes of the conventional cell.", "The remaining notes are on the crystal's structure and ground state.", "In our tests on five chlorides and bromides, the gap in r²SCAN with a U was up to 1.5 eV too narrow. We have tested no fluoride, whose gap may be several eV too narrow.", "r²SCAN+U can choose the wrong magnetic order, or give one to a crystal that really has none."], "caution": "Some of these results are doubtful; see the notes after them.", "values": {"electron_mass_mₑ": "over 50", "electron_masses_by_direction_mₑ": {"in the ab plane": "over 50", "along c": "over 50"}, "electron_density_of_states_mass_mₑ": 40, "effective_density_of_conduction_states_at_300_K_per_cm3": 6.4e+21, "conduction_bottom_at": "Γ", "distance_to_the_next_conduction_band_of_its_spin_eV": 0.01, "hole_mass_mₑ": 7.9, "hole_masses_by_direction_mₑ": {"in the ab plane": 9.5, "along c": 5.9}, "hole_density_of_states_mass_mₑ": 9.7, "effective_density_of_valence_states_at_300_K_per_cm3": 7.5e+20, "valence_top_at": "near k = (0.34, 0.32, 0.27)", "distance_to_the_next_valence_band_of_its_spin_eV": 0.0}, "structure": {"cell": {"a": 5.275, "c": 10.195}, "sites": [["Ag", "2b", 0, 0, 0], ["Ni", "2c", "1/3", "2/3", 0.25], ["Fe", "2d", "2/3", "1/3", 0.25], ["F", "12i", 0.0086, 0.3745, 0.6457]], "relaxed_in": "r²SCAN+U (U = 2.4 eV on Ni and 2.5 eV on Fe)", "starting_structure": "a calculated one from the Alexandria database"}, "ground_state": {"method": "r²SCAN+U", "program": "dft", "energy_above_hull_meV_per_atom": 34, "magnetic_order": "antiferromagnetic", "kind_of_order_is_decided_in_this_method": false}, "notes_on_the_results": {"notes": ["Electrons, whose edge lies at Γ: 190 mₑ in the ab plane and 25000 along c, with a harmonic mean of 280. Their density-of-states mass, with all bands and valleys, is 40.2 mₑ. At the edge's own wavevector, the next band of its spin lies 0.07 eV higher. Among the states within 0.1 eV of the edge, that vertical distance falls to about 0.01 eV.", "The gap of these bands, 1.83 eV, is well under HSE06's, 3.22, but HSE06 can overstate the gaps of such compounds, so either may be the nearer.", "The remaining notes are on the crystal's structure and ground state.", "The magnetic order is undecided, since the lowest states are too close to rank with confidence."], "on_the_method": {"known_error": "We have no test on magnets or on bands as narrow as its electrons' and holes', whose masses depend strongly on the functional and the U, and whose real carriers often hop as small polarons."}}, "run_times": {"this_property": ["r²SCAN+U single point with band energies, 6 runs (18 atoms, 196 k-points, spin-polarised): from 21 s (bands at 2 k-points) to 88 s (bands at 320 k-points) on 16 vCPUs (AMD EPYC), summing to 5.1 min.", "BoltzTraP2, band interpolation and Boltzmann transport (18 atoms, 14 bands, 220 irreducible k-points): 8 s on 4 vCPUs (AMD EPYC).", "Together these used 82 vCPU-minutes."]}}